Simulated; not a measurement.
{"formula": "TbCo2B2", "space_group": "I4/mmm", "property": "surface energy and work function", "of": {"face": "(1 0 3)", "termination": "Co, with TbB2 at 0.59 Å beneath it as cut"}, "method": {"name": "r²SCAN on a slab", "program": "our DFT code", "known_error": "In our r²SCAN tests, work functions were 0.2 eV too low on average and up to 0.7 (37 faces of 16 crystals), and five elements' mean surface energies within 21% of measurement; compounds' are untested."}, "notes": ["The slab has no spin, so any moment that Co would take up at the face is left out.", "The surface stress is rough: in our test on one face of a metal, it went from 0.8 to 1.9 N/m with the mesh and the thickness.", "The slab is bare and stoichiometric. A learned potential (PET-OMat) chose its cut and starting positions, from which r²SCAN relaxed it. A reconstruction may have been missed, and no other thickness was tried.", "The remaining notes are on the crystal's structure and ground state.", "Tb is calculated as trivalent, with its 4f electrons held in the core, so their moment and levels are left out. Its PAW file is pslibrary's, regenerated with an added f projector that was set by agreement with VASP."], "caution": "Some of these results are doubtful; see the notes after them.", "structure": {"cell": {"a": 3.534, "c": 9.434}, "sites": [["Tb", "2a", 0, 0, 0], ["Co", "4d", 0, 0.5, 0.25], ["B", "4e", 0, 0, 0.3445]], "relaxed_in": "r²SCAN", "starting_structure": "a calculated one from the Materials Project", "slab": {"atoms": 30, "thickness_A": 14.1, "surface_cell": {"a": 3.53, "b": 7.31, "gamma": 104.0}}}, "values": {"surface_energy_J_per_m2": 2.23, "work_function_eV": 3.92, "tensile_surface_stress_averaged_over_directions_N_per_m": 1.4, "outer_atoms_move_out_from_slab_middle_A": {"Co": -0.17}}, "ground_state": {"method": "r²SCAN", "program": "our DFT code", "energy_above_hull_meV_per_atom": 0, "magnetic_order_without_4f_moments": "none"}, "notes_on_the_results": {"notes": ["Those differ slightly, which adds to the error of any difference between the runs, and can by itself fail a check.", "The cut breaks 23.9 Tb–Co (2.95 Å), 15.9 Tb–B (2.90 Å), 8.0 Co–B (1.98 Å), 8.0 Co–Co (2.50 Å) and 4.0 Tb–Tb (3.53 Å) bonds per nm², for the two new faces together.", "The remaining notes are on the crystal's structure and ground state.", "Learned potentials relaxed some other structures of this formula and put them higher, and DFT didn't calculate them, so one may still be lower."]}, "run_times": {"this_property": ["The learned potential PET-OMat, first guess at the structure, which DFT may not use (5 atoms): 11 s on 4 vCPUs (AMD EPYC).", "The learned potential PET-OMat, screening and relaxations of candidate slabs, 3 runs (at most 112 atoms): from 41 s (1 face) to 1.8 min (12 faces) on 16 vCPUs, summing to 3.2 min.", "Our DFT code, r²SCAN relaxation in a fixed cell, 4 runs (cell with vacuum): from 10 s (15 atoms, 121 k-points, 5 steps) to 1.9 min (25 atoms, 121 k-points, 6 steps) on 16 vCPUs, summing to 4.0 min.", "Our DFT code, r²SCAN single point, 4 runs: from 53 s (5 atoms, 5,120 k-points) to 97 s (5 atoms, 3,584 k-points) on 4 vCPUs (Intel Xeon), summing to 4.5 min.", "Our DFT code, r²SCAN single point, 3 runs: from 10 s (10 atoms, 1,694 k-points) to 2.6 min (30 atoms, 128 k-points, cell with vacuum) on 16 vCPUs, summing to 3.2 min.", "Our DFT code, r²SCAN single point (30 atoms, 121 k-points, cell with vacuum): 76 s on 16 vCPUs (Intel Xeon).", "Together these used 3.5 vCPU-hours.", "These runs were for 4 cuts of its faces together."]}}